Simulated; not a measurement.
{"formula": "CaPb2I6", "space_group": "R-3m", "property": "Bader charges", "method": {"name": "r²SCAN+rVV10, with Bader's analysis of the density", "program": "our DFT code", "known_error": "In our tests on over 100 crystals, our DFT code's and VASP's mean charges of an element differed by 0.01 e in the median, and by about 0.3 e at most, in perchlorates, where our DFT code's match a calculation with all the electrons."}, "notes": ["Sites are numbered by element in the order of the structure's list, and are given only where an element's atoms differ by 0.05 e or more.", "A Bader charge is not an oxidation state: in a salt it's usually smaller, and in an alloy it also counts how the atoms share the space.", "Our own script averages the atoms' charges, and gives any maximum of the density on a bond between two like atoms of a non-metal or metalloid to those atoms.", "The values leave out spin–orbit coupling.", "The remaining notes are on the crystal's structure and ground state.", "Without spin–orbit coupling, the gap in r²SCAN+rVV10 of a halide of Tl or Pb is typically about 10% too narrow.", "With spin–orbit coupling a gap in r²SCAN+rVV10 is usually too narrow, so it needn't be nearer the real one than the gap without."], "structure": {"cell": {"a": 4.529, "c": 63.448}, "sites": [["Ca", "3a", 0, 0, 0], ["Pb", "6c", 0, 0, 0.444], ["I", "6c", 0, 0, 0.0808], ["I", "6c", 0, 0, 0.1927], ["I", "6c", 0, 0, 0.3059]], "relaxed_in": "r²SCAN+rVV10", "starting_structure": "a calculated one, made by putting other elements into a structure from the Materials Project or the Crystallography Open Database and relaxing it with the learned potential PET-OMat"}, "values": {"mean_charges_e": {"Ca": 1.53, "Pb": 0.99, "I": -0.58}, "charges_of_unlike_sites_e": {"I1": -0.5, "I2": -0.5, "I3": -0.76}, "mean_basin_volumes_Å3": {"Ca": 14.7, "Pb": 26.6, "I": 50.7}}, "ground_state": {"method": "r²SCAN+rVV10", "program": "our DFT code", "energy_above_hull_meV_per_atom": 2, "magnetic_order": "none"}, "run_times": {"this_property": ["Our DFT code, r²SCAN+rVV10 single point with Bader charges (9 atoms, 128 k-points): 42 s on 4 vCPUs (Intel Xeon)."]}}